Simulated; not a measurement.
{"step": "NH3* + F* → NH2* + HF*", "covered_by": "F*, 12 in the cell, or 10.7 a nm²", "face": "Mo(110)", "about": "Part of a network of reactions for the thermal atomic layer deposition of Mo on itself. The slab was cut from the crystal at rev-vdW-DF2's lattice (a = 3.149 Å), and is 6.7 Å thick, with its lowest 50% of atoms held. In rev-vdW-DF2's tests of this slab with Cl, CO and an adatom, a finer k-mesh than the energies' moved an energy of adsorption by up to 0.03 eV (1.5%), a wider cell (where the site was the same) by 0.02 eV (0.8%), and more held layers by 0.02 eV (0.9%), where the percentages are of those energies' mean size. ", "method": "Plane-wave PAW DFT in our DFT code. rev-vdW-DF2 made the structures and vibrations, from starts that learned potentials proposed, and r²SCAN+rVV10, optB88-vdW and RPBE are single points on those structures. optB88-vdW is close kin to rev-vdW-DF2, so their agreement shows little. RPBE has no dispersion, so it binds large fragments too weakly, to the slab and to each other. A star marks what is adsorbed. Energies are electronic, with no zero-point energy unless they say so. PET-MAD ran with D3 dispersion. The slab is Mo64, with its lowest 32 atoms held, in a cell of 1.12 nm² by 22.5 Å, with a dipole correction. Its k-mesh is 2×2 shifted for structures and 3×3 for energies, which are extrapolated from a Gaussian smearing of 0.2 eV. Each energy had a search for lower electronic states. rev-vdW-DF2's also tested for a magnet, and the other methods have spin only where it found one. In a bond or a structure the slab's atoms are marked (s) and the layer's (l), and z is from the slab's highest atom under the layer alone. Atoms count as bonded within 1.22 times the sum of their covalent radii plus 0.1 Å, and hollows of different stacking aren't told apart. Wavenumbers are with the slab held still, so by the reduced mass the stretch of a bond to one of its atoms is too low, by up to about half where that atom is much the lighter. The layer is held still too, so the stretch of a heavy atom's bond to one of its light atoms can be several times too low. The layer's copies are spectators, and whatever the equation names is added to them. Every structure has that same count, which stay whole on the slab but are arranged anew, and its energy is taken against the layer alone, as its own search arranged it, which needn't be the lowest way. What is added can squeeze the spectators into the rest of a small cell, which can cost more than on a wide face at this coverage. Only a metal atom that is added, bare or in a complex, may bond to spectators, and not if one of its ligands is their like. Any other bond to one counts as another species, and so as another step. Whether such a layer would form, or last at a process's temperature, isn't tested here. Each reactant and product is at its lowest found, in a cell of its own with the whole layer.", "the_layer_alone_in_rev-vdW-DF2": {"copies_by_their_bonds": {"F to 3 Mo": 8, "F to 2 Mo": 4}}, "search": "The learned potential PET-MAD began 18 scans and 40 guesses with the bonds half made, tried tops in 64 further arrangements of the spectators, and refined the lowest. DFT tried 3 of its lowest paths, and a lower one may exist. Moves between sites, of the spectators too, are taken to be faster than the step.", "known_errors": ["Against 15 barriers of small molecules on Ru, Rh, Ir and NiAl, derived from measurements (three are those of functionals that match molecular beams, one of them RPBE), the mean absolute error was 0.41 eV (46% of the mean size) in rev-vdW-DF2, 0.50 (55%) in r²SCAN+rVV10, 0.35 (39%) in optB88-vdW and 0.16 (18%) in RPBE. On average rev-vdW-DF2 put the 7 from the gas 0.56 eV (77%) too low, the 5 splittings on the surface 0.29 eV (31%) too low and the 3 recombinations 0.28 eV (22%) too high. In rev-vdW-DF2, 29 differences between them of over 0.2 eV (0.87 on average) were 58% off, and 86% had the right sign. So rev-vdW-DF2 missed our pass mark (0.2 eV and 25%, with differences under 50% off and 85% right in sign). RPBE met it. Trends between faces are barely tested. No measured case had a halogen, a precursor or a large ligand, or was on Mo or a silicide.", "That check is of clean faces. Among spectators only two values were checked, water's binding among O on Ru and CO's barrier to burning among O on Rh (with 0.44 of a layer, against the measured 0.5), and the mean absolute error was 0.18 eV (20% of the mean size) in rev-vdW-DF2, 0.33 (37%) in r²SCAN+rVV10, 0.18 (21%) in optB88-vdW and 0.27 (30%) in RPBE. These are too few for a pass.", "A lower arrangement may exist. A fragment that is no step's reactant has seldom had such a start.", "Of 161 random states and tops on covered faces, a search twice as long from another seed found one lower by over 0.1 eV for 29 (18%), by 1.12 eV at most, and only a higher one for 25. It found one for 1 of the 2 that had none.", "In 14 random cases with no spin in the narrower cells, VASP's r²SCAN+rVV10 gave the saddles' heights over their two ends within 0.008 eV of this program's on average (1.0% of their mean size), and 0.04 eV at worst."], "outcome": "The top is a saddle that was converged on DFT's forces, with a negative curvature along its mode. DFT relaxations from its two sides gave the structures before and after it. Those could stop at 0.05 eV/Å, so either may be a shelf and no true minimum.", "top_above_the_reactants_eV": {"covered": {"rev-vdW-DF2": 1.13, "r²SCAN+rVV10": 1.14, "optB88-vdW": 1.16, "RPBE": 1.24, "range": "0.11 eV, 9% of their mean size (0.03 eV without RPBE)"}, "clean": {"rev-vdW-DF2": 0.96, "r²SCAN+rVV10": 1.06, "optB88-vdW": 1.02, "RPBE": 0.96}}, "top_above_the_products_eV": {"covered": {"rev-vdW-DF2": 0.42, "r²SCAN+rVV10": 0.43, "optB88-vdW": 0.4, "RPBE": 0.42, "range": "0.03 eV, 7% of their mean size (0.03 eV without RPBE)"}, "clean": {"rev-vdW-DF2": 0.11, "r²SCAN+rVV10": 0.09, "optB88-vdW": 0.1, "RPBE": 0.15}}, "reaction_energy_eV": {"covered": {"rev-vdW-DF2": 0.71, "r²SCAN+rVV10": 0.71, "optB88-vdW": 0.76, "RPBE": 0.82, "range": "0.11 eV, 15% of their mean size (0.05 eV without RPBE)", "signs": "agree"}, "clean": {"rev-vdW-DF2": 0.85, "r²SCAN+rVV10": 0.97, "optB88-vdW": 0.91, "RPBE": 0.81}}, "rise_of_the_top_from_the_clean_face_eV": {"rev-vdW-DF2": 0.2, "r²SCAN+rVV10": 0.15, "optB88-vdW": 0.17, "signs": "agree"}, "rates": {"about": "By transition-state theory, at kT/h over the highest in free energy of the top and the two sides, with no tunnelling, diffusion or count of equivalent paths. Where two fragments meet, a constant is per site, and is to be multiplied by both coverages. The adsorbate's atoms vibrate harmonically on a rigid slab, with imaginary modes and those under 50 cm⁻¹ raised to that, which understates the entropy of what is loosely bound. They leave out the layer's own vibrations and the entropy of its arrangements.", "°C": [200, 300, 400], "forward": {"rev-vdW-DF2_zero_point_change_to_the_top_eV": -0.12, "rev-vdW-DF2_prefactor_over_the_top_at_300_°C_per_s": "2.6e+12", "log10_rate_constant_per_s": {"rev-vdW-DF2": [1.7, 3.6, 4.9], "r²SCAN+rVV10": [1.5, 3.4, 4.7], "optB88-vdW": [1.3, 3.3, 4.6], "RPBE": [0.4, 2.5, 4.0], "range": [1.3, 1.1, 0.9], "range_without_RPBE": [0.4, 0.3, 0.3]}}, "backward": {"rev-vdW-DF2_zero_point_change_to_the_top_eV": -0.06, "rev-vdW-DF2_prefactor_over_the_top_at_300_°C_per_s": "7.5e+12", "log10_rate_constant_per_s": {"rev-vdW-DF2": [9.1, 9.8, 10.2], "r²SCAN+rVV10": [8.9, 9.6, 10.1], "optB88-vdW": [9.2, 9.9, 10.4], "RPBE": [9.0, 9.7, 10.2], "range": [0.3, 0.3, 0.3], "range_without_RPBE": [0.3, 0.3, 0.3]}}}, "in_rev-vdW-DF2": {"apart": {"NH3*": "N to 1 Mo", "F*": "F to 3 Mo", "HF*": "F to 1 Mo", "NH2*": "N to 2 Mo"}, "along_the_path": {"before": {"eV_against_the_top_on_the_structures_mesh": -0.92, "parting_N1–H4_Å": 1.03, "forming_H4–F5_Å": 2.09, "bonded": "N to 1 Mo; F to 2 Mo"}, "top": {"eV_against_the_top_on_the_structures_mesh": 0.0, "parting_N1–H4_Å": 1.49, "forming_H4–F5_Å": 1.07, "bonded": "N to 2 Mo; F to 1 Mo"}, "after": {"eV_against_the_top_on_the_structures_mesh": -0.02, "parting_N1–H4_Å": 1.77, "forming_H4–F5_Å": 0.98, "bonded": "N to 2 Mo; F to 1 Mo"}}, "at_the_top": {"bonds_to_the_slab_Å": {"N1–Mo(s)": [2.22, 2.38], "F5–Mo(s)": [2.31]}, "own_bonds_Å": {"N1–H2": 1.03, "N1–H3": 1.03, "H4–F5": 1.07}, "bader_charge_e": -0.5, "bader_charges_e": {"N1": -1.21, "H2": 0.4, "H3": 0.39, "H4": 0.62, "F5": -0.71}, "work_function_eV": {"the_layer_alone": 5.59, "with_it": 5.39}, "wavenumbers_cm-1": "246i 129 163 259 303 436 577 749 765 1168 1200 1505 1589 3337 3417", "to_the_nearest_spectators_Å": ["H2–F(l) 2.10", "H3–F(l) 2.18", "F5–F(l) 2.64"], "structure_Å": "N1 0.00 0.00 1.81; H2 -0.29 0.79 2.40; H3 -0.17 -0.87 2.33; H4 1.47 0.04 2.08; F5 2.53 0.03 2.17; Mo(s) 0.91 0.11 -0.21; Mo(s) -1.69 0.04 0.13; Mo(s) 3.67 0.08 0.15; F(l) -1.45 2.25 1.44; F(l) 0.31 -2.80 1.45; F(l) 5.12 -0.13 1.70"}}, "notes_on_the_results": {"doubts": ["In rev-vdW-DF2 1 of 5 starts of HF* didn't stay as they were. The lowest of those bonded to a spectator, or changed or pushed off one, 0.10 eV above the given state."]}, "run_times": ["a search for a fragment's layers with the learned potential PET-MAD (90 atoms): 5,253 s on 16 vCPUs (AMD EPYC).", "anneals by molecular dynamics, and relaxations with a learned potential, and not DFT (76 atoms): 202 s on one shared H100.", "relaxations with a learned potential, and not DFT (76 atoms): 2 s on one shared H100.", "rev-vdW-DF2 relaxation of a slab in our DFT code, 5 runs (76 atoms): 44 to 72 s each on 16 vCPUs (AMD EPYC).", "rev-vdW-DF2 single point on a slab in our DFT code, with a search for lower electronic states, 3 runs (76 to 81 atoms): 23 to 332 s each on 16 vCPUs (AMD EPYC, Intel Xeon).", "a search for a fragment's poses with the learned potential PET-MAD (68 atoms): 48 s on 16 vCPUs (AMD EPYC).", "a search for a step's saddles with the learned potential PET-MAD, 2 runs (69 to 81 atoms): 987 to 1,131 s each on 16 vCPUs (AMD EPYC, Intel Xeon).", "a search for a fragment's poses among spectators with the learned potential PET-MAD (80 atoms): 231 s on 16 vCPUs (AMD EPYC).", "rev-vdW-DF2 search for a saddle and its ends in our DFT code, with the learned potential PET-MAD choosing the steps (81 atoms): 2,220 s on 16 vCPUs (Intel Xeon).", "r²SCAN+rVV10 single point on a slab in our DFT code, with a search for lower electronic states, 2 runs (76 to 81 atoms): 136 to 183 s each on 16 vCPUs (AMD EPYC, Intel Xeon).", "optB88-vdW single point on a slab in our DFT code, with a search for lower electronic states, 2 runs (76 to 81 atoms): 45 to 65 s each on 16 vCPUs (AMD EPYC).", "RPBE single point on a slab in our DFT code, with a search for lower electronic states, 2 runs (76 to 81 atoms): 31 to 40 s each on 16 vCPUs (AMD EPYC).", "rev-vdW-DF2 force constants of an adsorbate by finite differences in our DFT code (81 atoms): 1,391 s on 16 vCPUs (Intel Xeon)."]}